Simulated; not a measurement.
{"formula": "RuIr2", "space_group": "P-3m1", "property": "Mössbauer parameters", "of": {"nucleus": "193Ir"}, "method": {"name": "r²SCAN", "program": "dft", "known_error": "These runs use's own PAW data, which differ from the ground state's."}, "notes": ["Spin–orbit coupling is left out, which can move the gradients at and beside Ir. In our tests it moved some heavy elements' by next to nothing, and Bi's in Bi₂Se₃ by over half.", "The line was fitted to shifts from −2.26 to +0.26 mm/s, so one outside that range may be further off."], "values": {"sites": {"Ir": {"isomer_shift_mm_per_s": 0.38, "quadrupole_splitting_mm_per_s": 0.22, "Vzz_1e21_V_per_m2": 1.42, "asymmetry": 0, "Vzz_axis": "along c"}}}, "structure": {"cell": {"a": 2.701, "c": 6.635}, "sites": [["Ru", "1a", 0, 0, 0], ["Ir", "2d", "1/3", "2/3", 0.328]], "relaxed_in": "r²SCAN", "starting_structure": "a calculated one from the Alexandria database"}, "ground_state": {"method": "r²SCAN", "program": "dft", "energy_above_hull_meV_per_atom": 23, "magnetic_order": "none"}, "notes_on_the_results": {"notes": ["The parameters are for atoms at rest. Velocities are for the γ ray of 73 keV. The splitting has the sign of eQVzz, for the ground level's tabulated quadrupole moment Q of +751 mb (Stone, IAEA, INDC(NDS)-0833, 2021).", "By Löwdin's projections in the DFT code, Ir's d orbitals hold 7.84 electrons, and dxy + dx²−y² − (dxz + dyz)/2 − dz² is −0.03, with z along the axis of Vzz. These counts move charge from anions to cations, so they compare only between sites with like neighbours, and to about 0.03 electron. A positive imbalance makes Vzz more positive, but uneven p orbitals, which aren't counted, often outweigh it.", "The isomer shift is against Ir metal, from the density at the nucleus by a straight line that is fitted to the measured shifts of 7 sites. So few sites make the known error itself unsure, and five of them are complex ions, which we calculated in salts of our own choice."]}, "run_times": {"this_property": ["r²SCAN single point with electric field gradients (3 atoms, 24,696 k-points): 87 s on 4 vCPUs (Intel Xeon).", "r²SCAN single point with electric field gradients on a coarser k-mesh as a check (3 atoms, 9,000 k-points): 54 s on 4 vCPUs (Intel Xeon).", "r²SCAN single point (3 atoms, 4,608 k-points): 20 s on 4 vCPUs (Intel Xeon).", "Together these used 11 vCPU-minutes."]}}